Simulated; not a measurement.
{"formula": "Pb2AuNpO8", "space_group": "C2/m", "property": "electric field gradients and quadrupole couplings", "method": {"name": "r²SCAN", "program": "dft", "known_error": "These runs use the DFT code's usual PAW data, as the ground state did."}, "notes": ["The gradients are for atoms at rest. Vzz is the tensor's principal value of largest size. A coupling is the size of eQVzz/h, for the isotope's tabulated quadrupole moment Q (Stone, IAEA, INDC(NDS)-0833, 2021). A site's number counts its element's sites in the structure's order.", "Spin–orbit coupling is left out, which can move the gradients at and beside Pb, Au and Np. In our tests it moved some heavy elements' by next to nothing, and Bi's in Bi₂Se₃ by over half.", "We haven't compared a gradient at Pb with measurement, so the known error doesn't cover it.", "The gradients are those of the magnetic state, whose order, uneven filling of the orbitals or slight distortion can give a site a gradient or an asymmetry that the structure's symmetry forbids. Where it makes a site's atoms differ, the largest is given. An NQR line leaves out the hyperfine field of that order, which would split it.", "The remaining notes are on the crystal's structure and ground state.", "A partly filled 5f shell has several states in r²SCAN, and a calculation can end in one that is up to 0.1 eV per atom above the lowest, with another gap and another ranking of the magnetic orders.", "The ground state's moments on neptunium are the spins alone, without the orbital moments that spin–orbit coupling brings. The real moments on neptunium, and their order, may be quite different, or they may vanish.", "r²SCAN puts the filled 5f levels of neptunium too high and the empty ones too low, which can close a gap, and then makes its magnetic order unreliable.", "Without a U, r²SCAN can turn an insulating oxide or halide with moments into a metal.", "r²SCAN can give a metal moments that are too large, or that the real one lacks, and can choose the wrong order."], "caution": "Some of these results are doubtful; see the notes after them.", "values": {"sites": {"Pb": {"Vzz_1e21_V_per_m2": -18.9, "asymmetry": 0.21}, "Au": {"Vzz_1e21_V_per_m2": -6.68, "asymmetry": 0.49, "Vzz_axis": "towards a neighbouring O", "isotope": "197Au", "quadrupole_coupling_size_MHz": 88.4, "highest_NQR_line_MHz": 45.9}, "Np": {"Vzz_1e21_V_per_m2": null}, "O1": {"Vzz_1e21_V_per_m2": -16.9, "asymmetry": 0.26, "isotope": "17O", "quadrupole_coupling_size_MHz": 10.4, "highest_NQR_line_MHz": 3.09}, "O2": {"Vzz_1e21_V_per_m2": -8.86, "asymmetry": 0.69, "isotope": "17O", "quadrupole_coupling_size_MHz": 5.49, "highest_NQR_line_MHz": 1.53}, "O3": {"Vzz_1e21_V_per_m2": -11.1, "asymmetry": 0.67, "isotope": "17O", "quadrupole_coupling_size_MHz": 6.88, "highest_NQR_line_MHz": 1.92}, "O4": {"Vzz_1e21_V_per_m2": 5.71, "asymmetry": 0.33, "isotope": "17O", "quadrupole_coupling_size_MHz": 3.54, "highest_NQR_line_MHz": 1.04}}}, "structure": {"cell": {"a": 7.356, "b": 6.939, "c": 6.941, "beta": 97.67}, "sites": [["Pb", "4i", 0.4682, 0, 0.2424], ["Au", "2a", 0, 0, 0], ["Np", "2c", 0, 0, 0.5], ["O", "4g", 0, 0.295, 0], ["O", "4h", 0, 0.3067, 0.5], ["O", "4i", 0.1659, 0, 0.2516], ["O", "4i", 0.2115, 0, 0.6808]], "relaxed_in": "r²SCAN", "starting_structure": "a calculated one from the Alexandria database"}, "ground_state": {"method": "r²SCAN", "program": "dft", "energy_above_hull_meV_per_atom": 85, "magnetic_order": "ferromagnetic", "kind_of_order_is_decided_in_this_method": false}, "notes_on_the_results": {"notes": ["In 10²¹ V/m², Vzz comes out as +64.1 (asymmetry 0.55) at Np. That isn't given as a value, since the f shell may be partly filled, and this calculation can't be relied on for which of its orbitals are filled.", "By Löwdin's projections in the DFT code, Au's d orbitals hold 9.01 electrons, and dxy + dx²−y² − (dxz + dyz)/2 − dz² is +0.35, with z along the axis of Vzz. These counts move charge from anions to cations, so they compare only between sites with like neighbours, and to about 0.03 electron. A positive imbalance makes Vzz more positive, but uneven p orbitals, which aren't counted, often outweigh it.", "The gradient at Au is less sure than the known error says. Those of linear gold(I) were 11 to 38% too small, and those of square-planar gold(III) up to 1.9 mm/s off, most of all where the measured one is near zero.", "At Pb, O1, O2, O3 and O4, a coarser mesh of k-points may change the gradient by up to a quarter, or by 0.04 × 10²¹ V/m² where it is small.", "The remaining notes are on the crystal's structure and ground state.", "The magnetic order is undecided, since the lowest states are too close to rank with confidence."]}, "run_times": {"this_property": ["r²SCAN single point with electric field gradients (12 atoms, 1,080 k-points, spin-polarised): 95 s on 16 vCPUs (Intel Xeon).", "r²SCAN single point with electric field gradients on a coarser k-mesh as a check (12 atoms, 576 k-points, spin-polarised): 54 s on 16 vCPUs (Intel Xeon).", "r²SCAN single point (12 atoms, 576 k-points, spin-polarised): 94 s on 16 vCPUs (Intel Xeon).", "Together these used 65 vCPU-minutes."]}}